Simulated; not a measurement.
{"formula": "ScMgIr2", "space_group": "P4/mmm", "property": "Mössbauer parameters", "of": {"nucleus": "193Ir"}, "method": {"name": "r²SCAN", "program": "dft", "known_error": "These runs use's own PAW data, which differ from the ground state's."}, "notes": ["Spin–orbit coupling is left out, which can move the gradients at and beside Ir. In our tests it moved some heavy elements' by next to nothing, and Bi's in Bi₂Se₃ by over half."], "caution": "Some of these results are doubtful; see the notes after them.", "structure": {"cell": {"a": 3.166, "c": 6.235}, "sites": [["Sc", "1a", 0, 0, 0], ["Mg", "1b", 0, 0, 0.5], ["Ir", "2h", 0.5, 0.5, 0.2555]], "relaxed_in": "r²SCAN", "starting_structure": "a calculated one from the Alexandria database"}, "values": {"sites": {"Ir": {"isomer_shift_mm_per_s": 0.45, "quadrupole_splitting_mm_per_s": -0.04}}}, "ground_state": {"method": "r²SCAN", "program": "dft", "energy_above_hull_meV_per_atom": 6, "magnetic_order": "none"}, "notes_on_the_results": {"notes": ["The parameters are for atoms at rest. Velocities are for the γ ray of 73 keV. The splitting has the sign of eQVzz, for the ground level's tabulated quadrupole moment Q of +751 mb (Stone, IAEA, INDC(NDS)-0833, 2021).", "At Ir, a coarser mesh of k-points changes the quadrupole splitting by 0.02 mm/s.", "So its gradient, in 10²¹ V/m², isn't given as a value: Vzz = −0.26 along c and η = 0.", "By Löwdin's projections in the DFT code, Ir's d orbitals hold 8.34 electrons, and dxy + dx²−y² − (dxz + dyz)/2 − dz² is −0.01, with z along the axis of Vzz. These counts move charge from anions to cations, so they compare only between sites with like neighbours, and to about 0.03 electron. A positive imbalance makes Vzz more positive, but uneven p orbitals, which aren't counted, often outweigh it.", "The isomer shift is against Ir metal, from the density at the nucleus by a straight line that is fitted to the measured shifts of 7 sites. So few sites make the known error itself unsure, and five of them are complex ions, which we calculated in salts of our own choice."]}, "run_times": {"this_property": ["r²SCAN single point with electric field gradients (4 atoms, 16,250 k-points): 3.0 min on 4 vCPUs (Intel Xeon).", "r²SCAN single point with electric field gradients on a coarser k-mesh as a check (4 atoms, 6,084 k-points): 38 s on 4 vCPUs (Intel Xeon).", "r²SCAN single point (4 atoms, 3,388 k-points): 19 s on 4 vCPUs (AMD EPYC).", "Together these used 16 vCPU-minutes."]}}